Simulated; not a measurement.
{"formula": "K2AgIn3Se6", "space_group": "C2/c", "property": "relaxed structure and ground state", "method": {"name": "r²SCANh", "program": "dft", "in_general": "The crystal is relaxed with density functional theory in a plane-wave PAW code, using r²SCANh, a hybrid of r²SCAN with a tenth of exact exchange, with spin. DFT starts from a learned potential's guess (PET-MAD or PET-OMat) where that lies near the starting structure, and from the starting structure too where the guess goes far. A few collinear magnetic orders are tried wherever a moment survives, and the relaxation keeps the starting symmetry unless such an order lowers it. All this is at 0 K, for perfectly ordered crystals, without zero-point energy, spin–orbit coupling, a Hubbard U or long-range dispersion forces. Here r²SCAN relaxes each crystal first and searches its magnetic orders. r²SCANh then relaxes it again on a coarser k-mesh, and its energy is corrected to the usual mesh by the change that r²SCAN shows between the two. That leaves an error of about 2 meV per atom in an insulator, and up to 20 in a metal. Where both functionals give a crystal no moments and a gap of over 0.15 eV, and r²SCAN shows that the coarser mesh displaces its structure, that is corrected in the same way."}, "structure": {"cell": {"a": 11.801, "b": 11.783, "c": 21.347, "beta": 98.19}, "sites": [["K", "8f", 0.0683, 0.1765, 0.0839], ["K", "8f", 0.1531, 0.4517, 0.416], ["Ag", "4e", 0, 0.0634, 0.25], ["Ag", "4e", 0, 0.5665, 0.25], ["In", "8f", 0.0357, 0.1845, 0.8896], ["In", "8f", 0.2135, 0.436, 0.6115], ["In", "8f", 0.2456, 0.1856, 0.75], ["Se", "8f", 0.0467, 0.3343, 0.5394], ["Se", "8f", 0.1027, 0.427, 0.1753], ["Se", "8f", 0.1165, 0.0552, 0.6739], ["Se", "8f", 0.1423, 0.2014, 0.3252], ["Se", "8f", 0.1565, 0.0361, 0.9609], ["Se", "8f", 0.1552, 0.3148, 0.8264]], "relaxed_in": "r²SCANh", "starting_structure": "a calculated one from the Materials Project", "before_relaxation": {"space_group": "C2/c", "cell": {"a": 11.748, "b": 11.724, "c": 21.384, "beta": 98.1}, "sites": [["K", "8f", 0.0699, 0.1773, 0.0831], ["K", "8f", 0.1549, 0.4498, 0.4168], ["Ag", "4e", 0, 0.0625, 0.25], ["Ag", "4e", 0, 0.5653, 0.25], ["In", "8f", 0.0351, 0.1862, 0.8886], ["In", "8f", 0.2146, 0.4369, 0.6117], ["In", "8f", 0.2471, 0.186, 0.75], ["Se", "8f", 0.0483, 0.334, 0.5393], ["Se", "8f", 0.1006, 0.4261, 0.1748], ["Se", "8f", 0.1171, 0.0544, 0.6744], ["Se", "8f", 0.1397, 0.201, 0.3254], ["Se", "8f", 0.1564, 0.0385, 0.9609], ["Se", "8f", 0.1556, 0.3175, 0.8257]]}}, "values": {"volume_Å3_per_atom": 30.6, "density_g_per_cm3": 4.54, "formation_energy_eV_per_atom": -0.969, "band_gap_eV": 2.16, "least_direct_gap_eV": 2.16, "magnetic_order": "none"}, "notes_on_the_results": {"notes": ["Relaxed K₂AgIn₃Se₆: space group C2/c, 48 atoms in the primitive cell, 30.60 Å³ per atom, 4.54 g/cm³", "Neighbours: K1 and K2 have 7 Se at 3.34 to 3.67 Å. Ag1 and Ag2 have 4 Se at 2.67 to 2.70 Å [AgSe₄ tetrahedron, angles 105 to 117°]. In1, In2 and In3 have 4 Se at 2.57 to 2.61 Å [InSe₄ tetrahedron, angles 100 to 120°]. Se1 and Se5 have 2 In at 2.60 to 2.61 Å (106° apart) and 3 K at 3.35 to 3.67 Å. Se2, Se3, Se4 and Se6 have 2 In at 2.57 to 2.59 Å, 1 Ag at 2.67 to 2.70 Å and 2 K at 3.34 to 3.55 Å. The shortest K–Ag distance is 3.98 Å.", "Formation energy: −0.969 eV per atom, from bcc K (space group Im-3m), fcc Ag (space group Fm-3m), tetragonal In (space group I4/mmm) and trigonal Se (space group P3_121).", "Magnetism: no moments.", "r²SCAN had relaxed the crystal to 30.67 Å³ per atom.", "Band gap (r²SCANh): 2.16 eV, direct, at Γ. On this structure r²SCAN's gap is 1.61 eV, and direct."]}, "run_times": {"this_calculation": ["The learned potential PET-MAD, first guess at the structure, which DFT may not use (48 atoms): 10 s on 4 vCPUs (AMD EPYC).", "r²SCAN single point, 3 runs (48 atoms): from 24 s to 75 s (both of those: 36 k-points) on 16 vCPUs, summing to 2.8 min.", "r²SCAN single point (48 atoms, 4 k-points): 30 s on 4 vCPUs (Intel Xeon).", "r²SCAN relaxation (48 atoms, 9 k-points, 5 steps): 18 s on 16 vCPUs (AMD EPYC).", "r²SCANh relaxation (48 atoms, 4 k-points, 5 steps): 1.8 min on 32 vCPUs (AMD EPYC).", "r²SCAN single point with band energies, 2 runs (48 atoms, 9 k-points): 35 s (bands at 5 k-points) and 2.0 min (bands at 40 k-points) on 16 vCPUs (Intel Xeon).", "r²SCANh single point (48 atoms, 4 k-points): 39 s on 32 vCPUs (AMD EPYC).", "Together these used 2.8 vCPU-hours."]}}